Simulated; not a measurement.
{"formula": "(CH3NH3)2AgInBr6", "space_group": "P-3", "property": "relaxed structure and formation energy", "method": {"name": "r²SCAN+rVV10", "program": "dft", "known_error": "On molecular and organic crystals with hydrogen in our tests, none with a Hubbard U, it put 14 formation energies 0.1 eV per atom below their measured enthalpies, and made volumes 5% too small, on average. Its competing phases and elements may have used any of our builds. Put on one zero, their energies agreed within 0.13 meV per atom in nine of ten, but about one magnetic run in fifty ended in another state."}, "notes": ["A learned potential took the relaxation's first steps, and DFT finished it. No distortion of lower symmetry was looked for, except any that an order of spins or orbitals brings, so the crystal may be unstable against one.", "The hull is built from a list of measured and predicted phases of these elements, in the same method. Most of those were relaxed by a learned potential and then loosely by DFT, which in a few left the potential's cell as it was.", "In our tests the cohesive energies of 22 transition metals missed by 0.4 eV per atom on average, and a compound carries its elements' errors in proportion.", "The formation energy leaves out zero-point energy, which matters with so much hydrogen, and in our tests those of compounds rich in N–H bonds lay 0.06 to 0.19 eV per atom below their measured enthalpies.", "A label such as H1 counts that element's sites, in the structure's order.", "Our list of phases has no other structure of this formula, so none was compared.", "r²SCAN+rVV10 puts Cu's and Ag's filled d levels too high, so such a compound's gap is typically 0.6 to 1.1 eV too narrow, and can close."], "values": {"formation_energy_eV_per_atom": -0.527, "energy_above_hull_meV_per_atom": 30, "cohesive_energy_eV_per_atom": 3.35, "band_gap_eV": 2.59, "gap_is_direct": true, "least_direct_gap_eV": 2.59, "density_g_per_cm3": 3.61, "volume_Å3_per_atom": 14.69, "magnetic_order": "none", "dimensions_of_bonding": 1, "is_polar": false, "nearest_neighbours_Å": {"N–H": 1.03, "C–H": 1.09, "H–Br": 2.67, "In–Br": 2.69, "Ag–Br": 2.91}, "neighbours": {"Ag": "6 Br at 2.91 Å [AgBr₆ octahedron, angles 80 to 100°]", "In": "6 Br at 2.69 Å [InBr₆ octahedron]", "C": "3 H at 1.09 Å and 1 N at 1.48 Å", "N": "3 H at 1.03 Å and 1 C at 1.48 Å", "H1": "1 C at 1.09 Å", "H2": "1 N at 1.03 Å, facing 1 Br at 2.67 Å (N–H···Br 140°)", "Br": "1 H at 2.67 Å (bonded to another atom), 1 In at 2.69 Å and 1 Ag at 2.91 Å (In–Br–Ag 78°)"}, "shortest_distances_of_other_pairs_Å": {"Ag–In": 3.54}, "lowest_mixture_of_other_formulas": [{"formula": "NH4Br", "space_group": "P-43m", "share_of_atoms": 0.5, "formation_energy_eV_per_atom": -0.6, "structure_is_from": "the Materials Project"}, {"formula": "CH4", "space_group": "I-43m", "share_of_atoms": 0.208, "formation_energy_eV_per_atom": -0.258, "structure_is_from": "the Materials Project"}, {"formula": "InBr3", "space_group": "C2/m", "share_of_atoms": 0.167, "formation_energy_eV_per_atom": -1.007, "structure_is_from": "the Materials Project"}, {"formula": "AgBr", "space_group": "Fm-3m", "share_of_atoms": 0.083, "formation_energy_eV_per_atom": -0.436, "structure_is_from": "the Materials Project"}, {"formula": "C", "share_of_atoms": 0.042}], "energy_above_that_mixture_meV_per_atom": 30}, "structure": {"cell": {"a": 7.582, "c": 7.081}, "sites": [["Ag", "1a", 0, 0, 0], ["In", "1b", 0, 0, 0.5], ["C", "2d", "1/3", "2/3", 0.1345], ["N", "2d", "1/3", "2/3", 0.3441], ["H", "6g", 0.1904, 0.5389, 0.0861], ["H", "6g", 0.2137, 0.6794, 0.3962], ["Br", "6g", 0.1219, 0.326, 0.7246]], "relaxed_in": "r²SCAN+rVV10", "before_relaxation": {"source": "a calculated one from the Open Quantum Materials Database", "space_group": "P-3", "cell": {"a": 7.68, "c": 7.167}, "sites": [["Ag", "1a", 0, 0, 0], ["In", "1b", 0, 0, 0.5], ["C", "2d", "1/3", "2/3", 0.1366], ["N", "2d", "1/3", "2/3", 0.3438], ["H", "6g", 0.1891, 0.5434, 0.0882], ["H", "6g", 0.2188, 0.6868, 0.3971], ["Br", "6g", 0.1355, 0.3257, 0.7241]]}}, "notes_on_the_results": {"notes": ["Through its 6 Br, Ag shares faces with 2 In. Through its 6 Br, In shares faces with 2 Ag. That count leaves out C and N.", "The strongest bonds, judged by their lengths, form chains and separate CH₃NH₃ groups, and the shortest contact between those is H–Br at 2.67 Å. Between atoms other than H it is N–Br at 3.51 Å.", "The formation energy is relative to fcc Ag, fcc In, graphite, N₂ molecules, H₂ molecules and solid Br₂.", "No moments survive from a start with parallel spins.", "The band gap is direct, at Γ."]}, "run_times": {"relaxation_and_ground_state": ["The learned potential PET-MAD, first guess at the structure, which DFT may not use (24 atoms): 11 s on 4 vCPUs (AMD EPYC).", "r²SCAN+rVV10 single point (24 atoms, 36 k-points, spin-polarised): 11 s on 16 vCPUs (Intel Xeon).", "r²SCAN+rVV10 relaxation, 2 runs (24 atoms): 13 s (150 k-points, 2 steps) and 19 s (36 k-points, 9 steps) on 16 vCPUs (Intel Xeon).", "r²SCAN+rVV10 single point with band energies, 2 runs (24 atoms, 36 k-points): 7 s (bands at 7 k-points) and 11 s (bands at 48 k-points) on 16 vCPUs (Intel Xeon).", "Together these used 17 vCPU-minutes."]}}